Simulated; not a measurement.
{"formula": "TlNpS2F", "space_group": "P2_1/m", "property": "refractive index and optical absorption", "method": {"name": "r²SCAN+rVV10 by independent particles, moved to HSE06's gap, without excitons, local fields, phonons or spin–orbit coupling", "program": "dft", "known_error": "We have no test on magnets, and in our tests on 54 other crystals with direct gaps over 1.2 eV, it missed the refractive index measured below the gap by 3% on average."}, "notes": ["Spin–orbit coupling, which is left out, splits a partly filled f shell, and may change the gap and this spectrum markedly.", "The onsets share the error of HSE06's gap. We have no test on such magnets, and in our tests on four magnetic dioxides of actinides HSE06 missed the measured gap by 0.3 eV on average.", "Coordinates of k are in the reciprocal axes of the conventional cell.", "The remaining notes are on the crystal's structure and ground state.", "A partly filled 5f shell has several states in r²SCAN, and a calculation can end in one that is up to 0.1 eV per atom above the lowest, with another gap and another ranking of the magnetic orders.", "The ground state's moments on neptunium are the spins alone, without the orbital moments that spin–orbit coupling brings. The real moments on neptunium, and their order, may be quite different, or they may vanish.", "r²SCAN puts the filled 5f levels of neptunium too high and the empty ones too low, so the real gap may be much wider than r²SCAN's.", "r²SCAN+rVV10 can choose the wrong magnetic order, or give one to a crystal that really has none."], "caution": "Some of these results are doubtful; see the notes after them.", "values": {"refractive_index_at_long_wavelengths": 2.36, "electronic_permittivity": 5.56, "refractive_index_at_589_nm": 2.63, "refractive_index_at_589_nm_by_polarisation": {"along a": 2.27, "perpendicular to the ab plane": 2.74, "along b": 2.85}, "birefringence_at_long_wavelengths": 0.357, "birefringence_at_589_nm": 0.579, "abbe_number": null, "onset_of_direct_absorption_at_1_per_μm_eV": 2.22, "onset_above_band_gap_eV": 0.12, "onset_of_direct_absorption_at_10_per_μm_eV": 2.47, "direct_absorption_at_589_nm_per_μm": 0, "efficiency_of_an_ideal_solar_cell_0.5_μm_thick_by_direct_absorption_percent": 16.7}, "structure": {"cell": {"a": 7.798, "b": 4.025, "c": 8.568, "beta": 106.58}, "sites": [["Tl", "2e", 0.2298, 0.25, 0.311], ["Np", "2e", 0.3186, 0.25, 0.817], ["S", "2e", 0.6499, 0.25, 0.3776], ["S", "2e", 0.6826, 0.25, 0.9648], ["F", "2e", 0.0377, 0.25, 0.7366]], "relaxed_in": "r²SCAN+rVV10", "starting_structure": "a calculated one from the Alexandria database"}, "ground_state": {"method": "r²SCAN+rVV10", "program": "dft", "energy_above_hull_meV_per_atom": 101, "magnetic_order": "ferromagnetic", "kind_of_order_is_decided_in_this_method": false}, "notes_on_the_results": {"notes": ["Every transition is moved up by 1.17 eV, which makes the least direct gap 2.22 eV, as in HSE06. The band gap in HSE06 is 2.10 eV, and without phonons nothing is absorbed between the two.", "The transition across r²SCAN+rVV10's least direct gap, at the zone-boundary point k = (0, 0.5, 0), is weak: its Kane energy 2|p|²/m is 0.03 eV, as a mean over polarisations. Several states lie at each end, and the Kane energy is summed over those at one end. The first transition at that point whose mean Kane energy is 1 eV or more lies 2.38 eV higher.", "Some polarisation reaches 1 per μm at 2.22 eV, and at 2.44 eV all of them do, a spread of 0.22 eV. The first polarisation lies nearly perpendicular to the ab plane and the last at 18° from a, 75° apart.", "Up to 9 eV, the mean ε₂, smoothed by 0.1 eV, has peaks of 2.5 at 2.8 eV and 8.8 at 6.7 eV.", "The mean index rises by 0.0658 from 656 to 486 nm, for an Abbe number of 24.9, which doesn't count, since the crystal absorbs at or near those wavelengths.", "Sunlight (AM1.5G) offers 12.5 mA/cm² above the band gap of 2.10 eV, of which a film 500 nm thick on a mirror, with no reflection at its front, absorbs 10.2 by direct transitions. With only the radiative loss of a perfect absorber with that gap, a film's efficiency would be 16.7%. That is as uncertain as the absorption near the edge.", "The shift exceeds the gap that it corrects, so the strength of the absorption near the edge is uncertain. Where that absorption is strong, the index is uncertain too, even at long wavelengths. In a magnet one shift for all transitions is crude, and those within an ion's own shell, which colour many such crystals, are missing. With Tl and Np, spin–orbit coupling could lower the edge by anything from almost nothing to about 1.2 eV, and no value from this spectrum is corrected for that. If p, d or f levels of Tl and Np form a band edge, spin–orbit coupling mixes them, which can brighten a weak or forbidden transition, though not one that parity forbids, and can shrink the spread between polarisations. r²SCAN+rVV10 misplaces the f levels of Np, so the transitions from or to them are unreliable.", "The remaining notes are on the crystal's structure and ground state.", "The magnetic order is undecided, since the states that were compared may fill their orbitals differently."]}, "run_times": {"this_property": ["HSE06 single point with band energies, 2 runs (10 atoms, 45 k-points, bands at 13 k-points, spin-polarised): 4.8 to 6.1 min each on 16 vCPUs (AMD EPYC).", "PBEsol+U single point, 2 runs (10 atoms, 12 k-points, spin-polarised): 6 to 12 s each on 4 vCPUs (AMD EPYC).", "PBEsol+U search for the lowest filling of the orbitals (10 atoms, 12 k-points, spin-polarised, light settings): 37 s on 4 vCPUs (AMD EPYC).", "r²SCAN+rVV10 single point with independent-particle optics, 2 runs (10 atoms, 150 k-points, spin-polarised): 5.7 min (1 k-point for the optics, 40 empty bands) and 15 min (71 empty bands, k·p interpolation between the k-points) on 16 vCPUs (Intel Xeon).", "Together these used 8.6 vCPU-hours."]}}